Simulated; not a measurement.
{"material": "amorphous SiO₂/largely crystalline HfO₂ with an oxide layer of 50% Dy and 50% Lu", "family": "dipole layers between amorphous silica and largely crystalline hafnia", "design": {"dopant": "Lu", "codopant": "Dy", "share": 50}, "added_cations_1e14_per_cm2": {"Dy": 3.63, "Lu": 3.63}, "method": "Learned potentials made this structure. NEP89 quenched the two films, and PET-MAD relaxed them, and then, with every mass set to 25 u, melted the middle of the stack at 5000 K, held it at 3200 K for 4.5 ps, cooled it to 1400 K in 9 ps and then to 100 K, and relaxed it. r²SCAN in our DFT code at 500 eV (PAW, Γ point, dipole correction) then relaxed it for up to 12 steps, towards 0.12 eV/Å. Atoms tagged 0 stayed where the potentials put them, and those tagged 2 moved as one body. The undoped stacks' and crystalline oxides' values were calculated beforehand in our DFT code, with the same PAW files. A threshold shift is the vacuum step of a blank, which is the same stack with a layer of HfO₂, less this stack's. The learned potential is poor for open 4f shells, so it melted Y in place of Dy, and only the DFT relaxation tells the two apart. There Dy is trivalent, with its 4f electrons held in the core, so their levels are left out of the gap.", "check_against_measurements": "This method missed its check: for six elements, differences between mean shifts were 0.32 V off, where 0.25 was allowed and predicting no change gives 0.44. That supports a large change's direction, and not its size. The other quantities are unchecked. Measured with Dy alone, in other stacks: about −0.25 V from a 1 nm cap, of which an unknown share reached the interface (Van Elshocht et al., Journal of Vacuum Science and Technology B 27, 209, 2009). No measured shift was compared for Lu.", "limits": "There is no silicon channel, gate metal or fixed charge, and the layer was put at the interface by hand. The potentials have no explicit long-range electrostatics. PET-MAD's energies favour large dipoles more than r²SCAN's do, so it probably exaggerates differences between layers. The slab's free faces can set its gap. The melt's height is fixed by an assumed volume for each oxide, which the added thickness mostly repeats.", "note": "This is one small glass. Its step scatters from glass to glass by 0.6 to 1.2 V, depending on the layer, so only the mean of many is a prediction. A state's shares are as our DFT code divides it among the atoms, and another division would give other shares.", "caution": "Some of these results are doubtful; see the notes after them.", "zero_of_the_shifts": "The blank only adds HfO₂ to HfO₂, which should shift nothing, yet its vacuum step lies 0.26 ± 0.05 V from that of the stack with no layer, for an unknown cause. So the zero of these shifts is unsure by about that much, and those from the blank were mostly more negative than the measured ones.", "threshold_shift_of_all_cells_V": {"mean": -0.386, "standard_error": 0.072, "cells": 128, "mean_from_the_stack_with_no_layer": -0.121}, "r2SCAN": {"vacuum_step_hafnia_less_silica_eV": -1.086, "slab_gap_eV": 4.404, "highest_filled_state_shares": {"O": 0.95, "Si": 0.0, "Hf": 0.04, "Dy": 0.0, "Lu": 0.01}, "lowest_empty_state_shares": {"O": 0.6, "Si": 0.04, "Hf": 0.16, "Dy": 0.07, "Lu": 0.13}, "threshold_shift_V": -0.434, "largest_force_left_eV_per_angstrom": 0.084, "dopants": {"Dy": {"effective_coordination_number": 4.96, "oxygen_bond_angstrom": 2.24, "share_of_its_oxygens_on_Si": 0.12, "share_of_its_oxygens_on_Hf": 0.71}, "Lu": {"effective_coordination_number": 4.59, "oxygen_bond_angstrom": 2.17, "share_of_its_oxygens_on_Si": 0.47, "share_of_its_oxygens_on_Hf": 0.35}}, "Si_O_Si_bridges": 43, "oxygens_on_one_Si": 10, "O_O_bonds": 0}, "structure_from_the_learned_potentials": {"cell_angstrom": [10.5, 10.5, 29.0], "elements": "O Si O Si O O O Si O O Si Si O O Si Si O Si O Si O O O O O O Si O O Si Si O Si O O O O O O O O O Si O Si Si Si Si O O O O O O O O Si Si O O O O Si Si O O Si O O O O Si O O Hf O Hf O O O O O O O Hf Hf O Hf O O O O O O O O O O O Hf O Hf O O O Hf Hf O Hf O Hf O O O O Hf O O O O O Hf Hf Hf O Hf O Hf O O O O O Hf Hf O Hf Hf Hf O Hf O Hf O Dy Dy Dy O Lu O O O O O Lu Dy O O O O Lu Lu O O", "tags": "10011010111001110001011000111001110010000001100101111000100010110011111012112111111111122212211122222221211122212221212122211111222121122221112211111111111111111111", "positions_angstrom": [[6.88, 2.563, 11.99], [8.084, 5.656, 6.509], [2.458, 1.23, 7.706], [0.659, 1.501, 11.925], [3.974, 6.096, 9.831], [4.621, 7.228, 5.414], [2.464, 3.085, 9.77], [8.967, 0.831, 7.094], [2.094, 6.765, 13.258], [8.563, 10.122, 15.347], [2.923, 3.253, 11.307], [7.81, 8.662, 6.711], [7.625, 8.585, 8.344], [8.483, 7.126, 10.482], [1.707, 6.007, 11.878], [6.429, 8.95, 9.375], [8.011, 5.58, 8.138], [2.859, 3.557, 5.676], [8.404, 7.239, 6.182], [5.268, 6.336, 10.804], [5.014, 1.647, 7.152], [4.996, 6.999, 12.239], [10.107, 2.702, 11.625], [6.356, 9.006, 6.079], [0.539, 3.223, 7.874], [4.599, 8.04, 7.878], [5.96, 3.214, 10.878], [2.078, 2.268, 12.254], [5.939, 7.495, 9.875], [5.016, 5.669, 5.828], [3.93, 6.607, 8.304], [7.101, 9.476, 10.766], [1.234, 7.38, 9.138], [2.792, 4.787, 11.839], [9.648, 1.973, 6.145], [4.716, 5.544, 7.406], [0.926, 0.724, 10.502], [10.43, 6.488, 8.862], [6.643, 5.344, 5.744], [5.637, 10.237, 8.668], [2.336, 6.854, 8.062], [2.965, 3.714, 7.288], [6.07, 1.26, 8.299], [9.011, 4.627, 10.292], [8.437, 3.995, 14.557], [10.417, 3.417, 6.355], [4.815, 8.59, 6.348], [1.801, 7.685, 14.576], [9.85, 0.458, 8.388], [9.649, 9.46, 10.686], [8.37, 8.394, 12.793], [0.289, 0.618, 13.188], [1.677, 7.086, 10.687], [3.967, 4.629, 5.082], [7.546, 1.38, 7.652], [0.984, 8.976, 8.953], [8.417, 8.585, 11.214], [3.644, 0.997, 6.563], [3.87, 9.921, 6.133], [9.304, 4.615, 6.124], [4.474, 2.872, 11.601], [1.226, 3.705, 5.373], [8.96, 5.993, 9.416], [9.597, 4.219, 11.741], [8.76, 9.914, 6.306], [3.258, 1.998, 5.317], [0.09, 10.173, 9.595], [9.39, 2.819, 15.05], [5.973, 2.393, 9.47], [6.013, 4.86, 10.779], [5.16, 0.148, 14.089], [2.073, 2.758, 8.24], [3.009, 8.784, 14.595], [3.272, 9.049, 22.097], [10.352, 6.319, 19.768], [5.013, 2.419, 20.189], [1.52, 7.935, 22.382], [4.897, 5.253, 19.642], [10.03, 4.928, 18.125], [6.944, 2.332, 18.278], [8.596, 7.627, 19.959], [8.525, 5.106, 20.155], [3.378, 7.751, 18.275], [1.36, 4.301, 16.464], [3.243, 6.508, 19.815], [3.296, 1.199, 19.725], [8.688, 7.531, 16.706], [10.27, 0.022, 23.485], [8.519, 4.12, 23.911], [5.018, 4.119, 23.918], [3.127, 2.581, 18.124], [8.522, 1.314, 23.86], [1.522, 9.374, 23.909], [1.652, 10.467, 19.626], [10.166, 2.319, 18.293], [4.77, 5.118, 16.485], [10.269, 9.05, 22.096], [8.519, 9.372, 23.911], [5.02, 6.562, 23.861], [3.271, 5.269, 23.487], [10.267, 1.272, 21.9], [3.272, 0.019, 23.488], [1.517, 6.563, 23.854], [6.754, 10.038, 18.188], [1.516, 1.315, 23.858], [10.253, 0.856, 19.76], [8.514, 3.611, 18.755], [1.412, 0.215, 16.141], [6.77, 0.02, 23.487], [3.272, 3.8, 22.096], [8.518, 2.684, 22.385], [8.53, 2.355, 20.313], [6.766, 3.8, 22.098], [3.272, 1.273, 21.905], [5.02, 9.37, 23.914], [0.027, 6.114, 16.47], [6.765, 6.523, 21.905], [5.063, 7.712, 20.294], [6.768, 9.051, 22.095], [7.06, 4.92, 18.112], [10.27, 6.522, 21.901], [8.519, 7.935, 22.385], [6.768, 5.268, 23.489], [8.558, 8.343, 14.774], [1.513, 2.429, 20.221], [6.733, 6.227, 19.762], [8.827, 5.385, 15.42], [1.328, 3.518, 18.345], [1.523, 4.121, 23.911], [3.271, 6.523, 21.904], [5.023, 1.313, 23.863], [8.472, 10.346, 20.03], [8.521, 6.561, 23.855], [5.018, 8.97, 18.599], [6.766, 0.982, 19.786], [10.271, 3.798, 22.096], [5.02, 7.932, 22.386], [1.522, 2.684, 22.384], [10.271, 5.269, 23.484], [1.727, 5.146, 19.47], [8.411, 8.9, 18.341], [3.892, 2.631, 14.859], [5.019, 2.682, 22.388], [6.768, 1.274, 21.903], [1.62, 9.222, 17.83], [3.422, 0.554, 15.539], [3.146, 4.645, 15.256], [6.854, 3.727, 14.848], [5.708, 2.206, 13.717], [1.48, 7.57, 20.329], [0.184, 7.918, 14.826], [0.298, 5.277, 12.044], [6.547, 7.741, 14.93], [6.479, 7.475, 18.144], [5.071, 8.554, 13.684], [5.146, 3.646, 18.186], [8.627, 4.427, 12.999], [4.94, 10.405, 20.013], [3.767, 10.336, 17.655], [10.044, 10.005, 18.138], [10.177, 0.912, 15.147], [6.745, 6.078, 16.309], [1.989, 6.633, 15.812], [0.322, 7.329, 18.037]]}, "structure_after_r2SCAN": {"cell_angstrom": [10.5, 10.5, 29.0], "elements": "O Si O Si O O O Si O O Si Si O O Si Si O Si O Si O O O O O O Si O O Si Si O Si O O O O O O O O O Si O Si Si Si Si O O O O O O O O Si Si O O O O Si Si O O Si O O O O Si O O Hf O Hf O O O O O O O Hf Hf O Hf O O O O O O O O O O O Hf O Hf O O O Hf Hf O Hf O Hf O O O O Hf O O O O O Hf Hf Hf O Hf O Hf O O O O O Hf Hf O Hf Hf Hf O Hf O Hf O Dy Dy Dy O Lu O O O O O Lu Dy O O O O Lu Lu O O", "tags": "10011010111001110001011000111001110010000001100101111000100010110011111012112111111111122212211122222221211122212221212122211111222121122221112211111111111111111111", "positions_angstrom": [[6.942, 2.514, 11.893], [8.084, 5.656, 6.509], [2.458, 1.23, 7.706], [0.698, 1.456, 11.963], [3.98, 6.056, 9.821], [4.621, 7.228, 5.414], [2.474, 3.034, 9.771], [8.967, 0.831, 7.094], [2.199, 6.654, 13.224], [8.579, 10.1, 15.333], [2.952, 3.166, 11.305], [7.81, 8.662, 6.711], [7.625, 8.585, 8.344], [8.451, 7.075, 10.457], [1.725, 5.965, 11.834], [6.404, 8.935, 9.35], [8.011, 5.58, 8.138], [2.859, 3.557, 5.676], [8.404, 7.239, 6.182], [5.29, 6.299, 10.777], [5.014, 1.647, 7.152], [5.023, 6.914, 12.23], [10.264, 2.718, 11.556], [6.356, 9.006, 6.079], [0.539, 3.223, 7.874], [4.599, 8.04, 7.878], [6.0, 3.209, 10.834], [2.179, 2.128, 12.256], [5.917, 7.481, 9.85], [5.016, 5.669, 5.828], [3.93, 6.607, 8.304], [7.061, 9.448, 10.749], [1.233, 7.382, 9.132], [2.755, 4.694, 11.836], [9.648, 1.973, 6.145], [4.716, 5.544, 7.406], [0.931, 0.646, 10.55], [10.43, 6.488, 8.862], [6.643, 5.344, 5.744], [5.637, 10.237, 8.668], [2.336, 6.854, 8.062], [2.965, 3.714, 7.288], [6.07, 1.26, 8.299], [9.077, 4.572, 10.204], [8.474, 4.001, 14.424], [10.417, 3.417, 6.355], [4.815, 8.59, 6.348], [1.885, 7.746, 14.421], [9.85, 0.458, 8.388], [9.61, 9.427, 10.632], [8.333, 8.366, 12.712], [0.231, 0.679, 13.258], [1.704, 7.077, 10.673], [3.967, 4.629, 5.082], [7.546, 1.38, 7.652], [0.984, 8.976, 8.953], [8.388, 8.549, 11.148], [3.644, 0.997, 6.563], [3.87, 9.921, 6.133], [9.304, 4.615, 6.124], [4.524, 2.879, 11.577], [1.226, 3.705, 5.373], [8.972, 5.969, 9.396], [9.657, 4.19, 11.654], [8.76, 9.914, 6.306], [3.258, 1.998, 5.317], [0.081, 10.161, 9.592], [9.314, 2.801, 15.035], [5.953, 2.411, 9.427], [6.065, 4.847, 10.731], [5.231, 0.211, 14.03], [2.073, 2.758, 8.24], [3.103, 8.823, 14.383], [3.405, 8.896, 21.729], [10.47, 6.168, 19.444], [5.13, 2.277, 19.778], [1.653, 7.782, 22.014], [5.022, 5.094, 19.268], [10.165, 4.801, 17.786], [7.053, 2.212, 17.888], [8.713, 7.484, 19.66], [8.638, 4.939, 19.786], [3.518, 7.658, 17.967], [1.502, 4.29, 16.096], [3.377, 6.355, 19.456], [3.438, 1.031, 19.34], [8.811, 7.437, 16.47], [10.403, -0.131, 23.117], [8.652, 3.966, 23.543], [5.151, 3.966, 23.551], [3.244, 2.415, 17.69], [8.655, 1.16, 23.492], [1.655, 9.22, 23.541], [1.752, 10.33, 19.333], [10.303, 2.177, 17.835], [4.788, 5.189, 16.234], [10.402, 8.896, 21.728], [8.652, 9.218, 23.543], [5.152, 6.409, 23.494], [3.404, 5.116, 23.119], [10.4, 1.119, 21.532], [3.405, -0.135, 23.12], [1.65, 6.41, 23.486], [6.858, 9.931, 17.884], [1.649, 1.162, 23.49], [10.387, 0.753, 19.389], [8.629, 3.477, 18.345], [1.549, 0.177, 15.988], [6.903, -0.133, 23.119], [3.405, 3.646, 21.728], [8.651, 2.53, 22.017], [8.677, 2.228, 19.914], [6.899, 3.647, 21.73], [3.405, 1.119, 21.537], [5.153, 9.217, 23.546], [0.114, 6.072, 16.219], [6.898, 6.37, 21.537], [5.192, 7.545, 19.954], [6.9, 8.898, 21.727], [7.174, 4.802, 17.743], [10.402, 6.368, 21.533], [8.652, 7.782, 22.017], [6.901, 5.115, 23.121], [8.645, 8.361, 14.656], [1.621, 2.311, 19.815], [6.858, 6.069, 19.415], [8.94, 5.413, 15.142], [1.472, 3.394, 17.949], [1.656, 3.968, 23.543], [3.404, 6.369, 21.536], [5.156, 1.16, 23.496], [8.604, 10.225, 19.696], [8.654, 6.407, 23.487], [5.152, 8.84, 18.329], [6.879, 0.873, 19.422], [10.404, 3.644, 21.728], [5.153, 7.779, 22.018], [1.654, 2.53, 22.016], [10.404, 5.116, 23.116], [1.875, 5.007, 19.074], [8.53, 8.807, 18.072], [4.025, 2.739, 14.755], [5.152, 2.529, 22.02], [6.901, 1.121, 21.536], [1.743, 9.071, 17.554], [3.516, 0.679, 15.468], [3.234, 4.782, 14.902], [6.878, 3.866, 14.755], [5.804, 2.229, 13.649], [1.62, 7.412, 19.977], [0.275, 8.007, 14.564], [0.277, 5.321, 12.018], [6.602, 7.814, 14.81], [6.614, 7.371, 17.853], [5.175, 8.628, 13.537], [5.25, 3.54, 17.754], [8.616, 4.321, 12.848], [5.088, 10.252, 19.755], [3.866, 10.283, 17.5], [10.16, 9.921, 17.78], [10.186, 0.912, 15.3], [6.776, 6.015, 15.994], [2.055, 6.761, 15.713], [0.368, 7.258, 17.796]]}, "notes_on_the_results": {"known_limit": "Where our DFT code holds a lanthanide's 4f shell in the core, it uses pslibrary's PAW files with an added f projector. That projector was set by agreement with VASP, so a repeat in VASP isn't wholly independent. "}, "run_times": ["melt and quench of 2 cells with the learned potential PET-MAD, 64 runs (164 atoms): 3,044 to 5,144 s each on 4 vCPUs (AMD EPYC).", "r²SCAN relaxation in our DFT code, 128 runs (164 atoms): 127 to 1,263 s each on 16 vCPUs (AMD EPYC, Intel Xeon).", "HSE06 single point in our DFT code, 4 runs (164 atoms): 567 to 900 s each on 16 vCPUs (AMD EPYC)."]}